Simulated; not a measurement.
{"formula": "Ag3PO4", "space_group": "P-43n", "property": "surface energy and band edges", "of": {"face": "(1 0 0)", "termination": "half a plane of Ag, with 2 O at 0.61 Å beneath it as cut"}, "method": {"name": "r²SCAN on a slab, with HSE06 for the band edges that are marked so", "program": "dft", "known_error": "In our tests on ten faces, ionisation energies were on average 0.4 eV off in HSE06 and 0.8 in r²SCAN, and up to 1.1 and 1.7 too low (MgO), and seven faces' affinities 0.3 and 0.4 eV off on average, and up to 0.9 and 1.2; the surface energy is untested."}, "notes": ["The cut leaves half of one plane on each side, and a face that ends in a whole plane can have very different values.", "The cut breaks 16.6 Ag–O (2.38 Å) and 2.8 Ag–Ag (3.01 Å) bonds per nm², for the two new faces together.", "The slab is bare and stoichiometric. A learned potential (PET-OMat) chose its cut and starting positions, from which r²SCAN relaxed it, with its middle held. A reconstruction may have been missed.", "The remaining notes are on the crystal's structure and ground state.", "A real form can lie above another if it is made at high pressure or temperature. DFT can also misrank two forms, as r²SCAN puts rutile above anatase, and hcp Co above bcc.", "r²SCAN puts Cu's and Ag's filled d levels too high, so such a compound's gap is typically 0.8 to 1.5 eV too narrow, and can close."], "caution": "Some of these results are doubtful; see the notes after them.", "structure": {"cell": {"a": 6.019}, "sites": [["Ag", "6c", 0.25, 0.5, 0], ["P", "2a", 0, 0, 0], ["O", "8e", 0.1488, 0.1488, 0.1488]], "relaxed_in": "r²SCAN", "starting_structure": "a measured one from the Crystallography Open Database", "slab": {"atoms": 96, "thickness_A": 18.1, "surface_cell": {"a": 8.51, "b": 8.51, "gamma": 90.0}}}, "values": {"surface_energy_J_per_m2": 0.52, "ionisation_energy_eV": 5.91, "electron_affinity_eV": 5.31, "ionisation_energy_hse06_eV": 6.69, "electron_affinity_hse06_eV": 4.92, "gap_at_face_eV": 0.59, "tensile_surface_stress_averaged_over_directions_N_per_m": 1.8, "outer_atoms_move_out_from_slab_middle_A": {"Ag": -0.41}}, "ground_state": {"method": "r²SCAN", "program": "dft", "energy_above_hull_meV_per_atom": 12, "magnetic_order": "none"}, "notes_on_the_results": {"notes": ["Relaxed in a learned potential, the crystal itself gains a little by distorting, which may have lowered this surface energy by up to 0.04 J/m².", "The remaining notes are on the crystal's structure and ground state.", "The crystal lies 12 meV per atom above another structure of this formula, one built by analogy with a form of Ag₃VO₄, in space group C2/c."]}, "run_times": {"this_property": ["The learned potential PET-OMat, first guess at the structure, which DFT may not use (16 atoms): 10 s on 4 vCPUs (Intel Xeon).", "The learned potential PET-OMat, screening and relaxations of candidate slabs, 4 runs (at most 128 atoms): from 2.1 min (1 face) to 7.9 min (8 faces) on 16 vCPUs, summing to 20 min.", "r²SCAN relaxation in a fixed cell, 6 runs (cell with vacuum): from 5.0 min (64 atoms, 9 k-points, 6 steps) to 41 min (128 atoms, 9 k-points, 7 steps) on 16 vCPUs (AMD EPYC), summing to 1.9 h.", "r²SCAN single point, 11 runs: from 55 s (80 atoms, 4 k-points, cell with vacuum) to 15 min (80 atoms, 49 k-points, cell with vacuum) on 16 vCPUs (AMD EPYC), summing to 60 min.", "r²SCAN single point, 6 runs: from 21 s (16 atoms, 160 k-points) to 2.1 min (16 atoms, 931 k-points) on 4 vCPUs (AMD EPYC), summing to 5.6 min.", "r²SCAN single point (128 atoms, 42 k-points, cell with vacuum): 11 min on 32 vCPUs (AMD EPYC).", "r²SCAN single point with band energies, 3 runs (cell with vacuum): from 8.1 min (96 atoms, 16 k-points, bands at 11 k-points) to 22 min (128 atoms, 12 k-points, bands at 14 k-points) on 16 vCPUs (AMD EPYC), summing to 46 min.", "r²SCAN single point with band energies (16 atoms, 5×5×5 k-mesh, bands at 1 k-point): 6 s on 4 vCPUs (AMD EPYC).", "HSE06 single point with band energies (16 atoms, 5×5×5 k-mesh, bands at 1 k-point): 72 s on 16 vCPUs (AMD EPYC).", "HSE06 single point (64 atoms, 4 k-points, cell with vacuum): 23 min on 16 vCPUs (AMD EPYC).", "HSE06 single point (80 atoms, 4 k-points, cell with vacuum): 25 min on 32 vCPUs (AMD EPYC).", "Together these used 91 vCPU-hours.", "These runs were for 4 cuts of its faces together."]}}